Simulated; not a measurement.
{"material": "amorphous Ta₅₂Al₂₅La₂₃ oxide", "family": "optical oxide films and glasses", "design": {"base": "Ta", "second": "La", "second_percent": 23, "third": "Al", "third_percent": 25, "fourth": null, "fourth_percent": 0}, "nominal_atomic_percent": {"Al": 8.28, "La": 7.62, "O": 66.89, "Ta": 17.22}, "method": "One cell of this glass, which learned potentials quenched from the melt and DFT then relaxed. One cell's values scatter about the glass's. Springs kept the hot anions from pairing. So fast a quench leaves more disorder than a real glass has, and the composition may really crystallise or unmix. VASP then calculated the cells in r²SCAN+rVV10 at one k-point, without spin. A cell counts as relaxed if no force is over 0.15 eV/Å. A learned potential proposes how the ions follow a strain or a field, and directions in which it slides are pinned. That can leave one cell's modulus a fifth too high. The moduli are Voigt's averages, an upper bound. Neighbours are counted within 1.32 times the cation's usual distance to its three nearest anions, and their means are over the cations. The mean bond length averages each kind of bond's median. The formation energy is from the elements' crystals and molecules, whose runs had their own cutoff and k-meshes, with no correction. The electrons' responses are plain r²SCAN's. The spectrum is of independent electrons on a finer mesh, with the empty bands raised by HSE06's shift. Tauc's line is fitted where α is 30,000 to 200,000 per cm, and no gap is given where it ends well below the cells' lowest transitions. The index is at 633 nm, from ε∞ in a finite field, with that spectrum's dispersion.", "check_against_measurements": {"summary": "Against measurements on dense films and bulk glasses of oxides and oxynitrides, this method's mean error, and its root-mean-square error in a change, were: density 1% low and 5% (45 cases); Young's modulus 18% low and 21% (29 cases); index 1% high and 3% (34 cases); dielectric constant κ 3% low and 37% (76 cases); Tauc gap 13% low and 23% (31 cases, and 1 with no value). Over amorphous materials of all sorts, they were 1% high and 2% for 50 bond lengths, and 1% high and 13% for 53 coordination numbers. No formation energy or thermal conductivity was compared.", "properties": {"density": {"bar": "met", "least_change_taken_as_resolved": "12%"}, "Young's modulus": {"bar": "missed, with an error in a change of 21% (23% among films), against a bar of 11% and 64% for predicting no change", "least_change_taken_as_resolved": "26%"}, "refractive index": {"bar": "missed, with an error in a change of 4.1% among films, against a bar of 3.5% and 19% for predicting no change", "least_change_taken_as_resolved": "7%"}, "dielectric constant κ": {"bar": "missed, with an error in a change of 37% (45% among films), against a bar of 15% and 90% for predicting no change", "least_change_taken_as_resolved": "57%"}, "Tauc gap": {"bar": "missed, with an error in a change of 23%, against a bar of 9% and 39% for predicting no change", "least_change_taken_as_resolved": "26%"}, "mean bond length": {"bar": "missed, with an error in a change of 2.7% among films, against a bar of 2% and 22% for predicting no change", "least_change_taken_as_resolved": "4%"}, "mean coordination number": {"bar": "missed, with an error in a change of 13% (15% among films), against a bar of 10% and 69% for predicting no change", "least_change_taken_as_resolved": "17%"}}}, "atoms_in_the_cell": {"Al": 8, "La": 7, "O": 65, "Ta": 17}, "density_g_per_cm3": 6.771, "youngs_modulus_gpa": 88.595, "mean_coordination": 5.875, "mean_bond_length_angstrom": 2.102, "formation_energy_ev_per_atom": -3.261, "static_dielectric_constant": 18.395, "refractive_index": 2.013, "tauc_gap_ev": 4.797, "bulk_modulus_gpa": 91.665, "shear_modulus_gpa": 33.084, "electronic_dielectric_constant": 3.917, "hse06_gap_between_levels_at_gamma_ev": 4.782, "failures": [], "structure_from_the_learned_potential": {"cubic_cell_side_angstrom": 10.94, "positions_angstrom": {"Al": [[3.431, 0.219, 10.315], [6.593, 4.251, 5.633], [9.973, 5.461, 1.255], [4.222, 4.449, 1.712], [3.61, 9.203, 2.027], [1.22, 2.085, 10.035], [9.453, 2.038, 1.287], [4.094, 2.66, 6.134]], "La": [[5.297, 10.373, 4.585], [1.958, 6.597, 0.207], [9.745, 0.204, 7.622], [7.12, 10.638, 0.63], [2.294, 1.521, 3.148], [7.213, 7.829, 6.819], [3.743, 5.71, 7.477]], "O": [[4.737, 8.333, 3.246], [0.995, 10.21, 7.353], [0.853, 0.091, 4.414], [4.118, 9.887, 0.397], [1.58, 0.045, 10.075], [4.622, 2.054, 4.457], [9.089, 8.899, 7.826], [10.313, 2.005, 5.972], [9.107, 7.191, 5.178], [6.271, 0.703, 2.773], [5.572, 7.737, 0.224], [5.269, 3.032, 1.604], [5.486, 7.334, 8.36], [7.467, 8.7, 1.889], [5.097, 5.935, 1.93], [8.113, 7.684, 10.382], [9.434, 10.141, 9.924], [10.076, 8.887, 3.251], [10.387, 6.131, 10.52], [7.978, 1.913, 0.124], [5.036, 1.165, 9.903], [2.444, 1.424, 5.955], [10.721, 1.543, 10.928], [3.765, 10.222, 8.709], [6.923, 6.667, 3.287], [3.566, 10.663, 2.983], [10.413, 1.93, 2.875], [2.868, 1.921, 10.845], [2.668, 3.91, 6.222], [7.29, 5.27, 0.317], [7.829, 5.257, 6.391], [4.578, 1.178, 7.075], [3.549, 3.472, 8.561], [7.318, 8.987, 4.619], [9.417, 3.846, 0.876], [0.515, 5.964, 5.106], [0.232, 8.553, 10.611], [5.359, 6.72, 5.687], [1.559, 5.857, 8.548], [7.587, 1.16, 8.102], [3.159, 7.649, 9.494], [0.907, 10.647, 1.852], [6.199, 9.992, 6.827], [6.31, 9.847, 9.462], [1.009, 1.999, 8.213], [3.742, 4.649, 0.038], [9.774, 6.478, 7.985], [10.898, 4.308, 7.088], [8.046, 2.634, 2.702], [8.894, 6.623, 1.956], [0.531, 5.48, 2.213], [5.227, 3.942, 6.634], [9.12, 3.917, 9.043], [0.883, 3.831, 10.154], [9.359, 0.081, 1.488], [9.465, 4.266, 4.687], [2.815, 3.983, 2.619], [8.961, 0.435, 4.476], [6.18, 3.582, 9.591], [1.038, 3.331, 4.435], [3.407, 9.544, 5.908], [2.48, 7.969, 1.706], [5.81, 4.47, 4.012], [3.146, 6.033, 4.151], [7.294, 2.637, 5.088]], "Ta": [[9.613, 8.053, 9.478], [9.128, 2.409, 4.375], [1.09, 2.783, 6.465], [7.91, 3.667, 10.379], [9.731, 5.619, 6.045], [0.063, 10.464, 0.169], [6.898, 6.836, 1.266], [10.398, 10.745, 3.322], [4.389, 3.085, 10.066], [5.972, 0.338, 8.171], [0.003, 4.981, 8.987], [2.718, 10.702, 7.063], [6.138, 2.52, 3.232], [1.521, 5.032, 3.772], [4.776, 8.494, 9.64], [4.964, 6.558, 3.878], [8.425, 7.999, 3.521]]}}, "structure_relaxed_by_dft": {"cubic_cell_side_angstrom": 10.916, "positions_angstrom": {"Al": [[3.4, 0.219, 10.31], [6.586, 4.251, 5.628], [9.958, 5.425, 1.243], [4.223, 4.45, 1.676], [3.582, 9.172, 2.039], [1.202, 2.093, 10.044], [9.399, 2.028, 1.289], [4.066, 2.657, 6.135]], "La": [[5.301, 10.359, 4.571], [1.951, 6.564, 0.214], [9.68, 0.18, 7.539], [7.072, 10.592, 0.636], [2.317, 1.552, 3.088], [7.199, 7.814, 6.791], [3.735, 5.724, 7.447]], "O": [[4.743, 8.331, 3.222], [0.966, 10.22, 7.329], [0.9, 0.129, 4.401], [4.081, 9.846, 0.402], [1.556, 0.093, 10.029], [4.609, 2.059, 4.45], [9.068, 8.867, 7.797], [10.283, 2.018, 5.977], [9.085, 7.185, 5.173], [6.252, 0.706, 2.76], [5.562, 7.73, 0.222], [5.263, 3.037, 1.588], [5.466, 7.333, 8.325], [7.493, 8.676, 1.861], [5.072, 5.94, 1.917], [8.087, 7.608, 10.367], [9.375, 10.09, 9.916], [10.085, 8.863, 3.28], [10.375, 6.113, 10.502], [7.93, 1.885, 0.133], [5.005, 1.143, 9.891], [2.46, 1.451, 5.981], [10.664, 1.544, 10.908], [3.734, 10.189, 8.705], [6.914, 6.642, 3.262], [3.555, 10.646, 2.973], [10.392, 1.929, 2.858], [2.856, 1.923, 10.877], [2.655, 3.939, 6.164], [7.249, 5.222, 0.306], [7.812, 5.259, 6.4], [4.57, 1.162, 7.065], [3.517, 3.389, 8.507], [7.291, 8.951, 4.58], [9.37, 3.826, 0.865], [0.505, 5.967, 5.094], [0.254, 8.544, 10.554], [5.37, 6.689, 5.676], [1.591, 5.762, 8.539], [7.584, 1.219, 8.147], [3.131, 7.615, 9.459], [0.919, 10.628, 1.832], [6.28, 10.026, 6.796], [6.28, 9.825, 9.429], [0.976, 2.074, 8.227], [3.747, 4.658, 0.0], [9.801, 6.466, 7.992], [10.881, 4.317, 7.071], [8.036, 2.62, 2.692], [8.889, 6.588, 1.956], [0.52, 5.445, 2.217], [5.213, 3.93, 6.615], [9.13, 3.873, 9.005], [0.888, 3.841, 10.253], [9.339, 0.069, 1.498], [9.443, 4.262, 4.7], [2.82, 4.005, 2.596], [8.99, 0.425, 4.507], [6.152, 3.551, 9.532], [1.025, 3.315, 4.415], [3.406, 9.517, 5.909], [2.455, 7.929, 1.735], [5.804, 4.473, 3.998], [3.139, 6.047, 4.169], [7.288, 2.641, 5.065]], "Ta": [[9.591, 8.02, 9.463], [9.136, 2.414, 4.36], [1.084, 2.795, 6.45], [7.885, 3.63, 10.329], [9.719, 5.625, 6.057], [0.034, 10.451, 0.159], [6.901, 6.809, 1.244], [10.412, 10.719, 3.318], [4.365, 3.068, 10.032], [5.979, 0.365, 8.159], [0.013, 4.913, 8.995], [2.707, 10.685, 7.054], [6.13, 2.534, 3.227], [1.525, 5.03, 3.778], [4.746, 8.479, 9.623], [4.956, 6.548, 3.862], [8.429, 7.961, 3.5]]}}, "run_times": ["melt and quench on the learned potential PET-MAD-S 1.6 (with VASP's single points, to correct its pressure), 6 runs (97 to 103 atoms): 9,987 to 12,573 s each on 4 vCPUs (AMD EPYC).", "r²SCAN+rVV10 relaxation in VASP, 6 runs (97 to 103 atoms): 736 to 4,932 s each on 16 vCPUs (AMD EPYC).", "r²SCAN response to a field in VASP, 4 runs (97 to 103 atoms): 1,319 to 4,199 s each on 16 vCPUs (AMD EPYC, Intel Xeon).", "r²SCAN response to a field in VASP (again, by damped steps, as the Born charges had missed their sum rule) (97 atoms): 3,739 s on 16 vCPUs (AMD EPYC).", "r²SCAN+rVV10 force constants in VASP, 4 runs (97 to 103 atoms): 687 to 976 s each on 16 vCPUs (AMD EPYC, Intel Xeon).", "r²SCAN+rVV10 elastic constants in VASP, 6 runs (97 to 103 atoms): 1,034 to 3,393 s each on 16 vCPUs (AMD EPYC, Intel Xeon).", "HSE06 levels in VASP, 4 runs (97 to 103 atoms): 215 to 489 s each on 16 vCPUs (AMD EPYC, Intel Xeon).", "r²SCAN optical spectrum in VASP, 4 runs (97 to 103 atoms): 579 to 1,358 s each on 16 vCPUs (AMD EPYC, Intel Xeon)."]}